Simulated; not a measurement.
{"formula": "Ir2ZnB", "space_group": "P6_3/mmc", "property": "plasma frequency and Fermi velocity", "method": {"name": "r²SCAN", "program": "The DFT code and BoltzTraP2 26.3.1", "known_error": "In our tests on 28 metals, its plasma frequencies missed the measured ones by 13% in the median and were mostly too high, most of all in the magnets Fe and FeSn, at 1.7 and 2.6 times the measured."}, "notes": ["BoltzTraP2 interpolated the bands from 15132 irreducible k-points. The sums over the Fermi surface are at 300 K, without spin–orbit coupling. The plasma frequency is Drude's, unscreened. All electrons are taken to have one mean free path λ, which isn't calculated. Correlations that make electrons heavier are left out."], "caution": "Some of these results are doubtful; see the notes after them.", "values": {"plasma_frequency_eV": 7.43, "rms_fermi_velocity_1e5_m_per_s": 8.72, "resistivity_times_mean_free_path_1e-16_ohm_m2": 7.88, "lowest_plasma_frequency_eV": 7.12, "highest_plasma_frequency_eV": 8.01, "resistivity_times_mean_free_path_along_best_axis_1e-16_ohm_m2": 7.15, "resistivity_times_mean_free_path_along_worst_axis_1e-16_ohm_m2": 8.3}, "structure": {"cell": {"a": 2.793, "c": 14.513}, "sites": [["Ir", "4f", "1/3", "2/3", 0.1492], ["Zn", "2a", 0, 0, 0], ["B", "2b", 0, 0, 0.25]], "relaxed_in": "r²SCAN", "starting_structure": "a calculated one from the Open Quantum Materials Database"}, "ground_state": {"method": "r²SCAN", "program": "dft", "energy_above_hull_meV_per_atom": 23, "magnetic_order": "none"}, "notes_on_the_results": {"notes": ["The plasma frequency is 7.12 eV in the ab plane and 8.01 along c, with a root mean square of 7.43. On their own k-mesh, these sums have 0.34 states per eV and atom at the Fermi level.", "The resistivity times λ is 8.30 × 10⁻¹⁶ Ω m² in the ab plane and 7.15 along c, with a harmonic mean of 7.88.", "These figures aren't quite converged: between the two densest k-meshes that were used, the lowest, the middle and the highest plasma frequency differ by 0.00, 0.00 and 0.57 eV, and their root mean square by 3%.", "The remaining notes are on the crystal's structure and ground state.", "Another structure of this formula, one from Alexandria in space group Cmcm, lies 17 meV per atom below the crystal."]}, "run_times": {"this_property": ["r²SCAN single point with band energies, 2 runs (8 atoms, 588 k-points): 13 s (bands at 99 k-points) and 14 s (bands at 168 k-points) on 4 vCPUs (AMD EPYC).", "r²SCAN single point with band energies, 24 runs (8 atoms, 588 k-points): from 8 s (bands at 432 k-points) to 25 s (bands at 1,681 k-points) on 16 vCPUs (AMD EPYC), summing to 5.7 min.", "BoltzTraP2, band interpolation and Boltzmann transport, 5 runs (8 atoms, 7 bands): from 12 s (432 irreducible k-points) to 87 s (2,695 irreducible k-points) on 4 vCPUs, summing to 2.5 min.", "BoltzTraP2, band interpolation and Boltzmann transport, 2 runs (8 atoms, 7 bands): 6.6 min (7,680 irreducible k-points) and 27 min (15,132 irreducible k-points) on 32 vCPUs.", "Together these used 20 vCPU-hours."]}}